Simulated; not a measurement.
{"formula": "Sr6Sn2Si", "space_group": "P-62m", "property": "band gap", "method": {"name": "HSE06, without phonons or spin–orbit coupling, but for the values that name the coupling", "program": "dft", "known_error": "In our tests HSE06 closed several narrow gaps, of up to 0.3 eV, and an optical one of 0.75 eV. A zero can also be false where the real crystal has a lower symmetry."}, "caution": "The crystal's structure or ground state is in some doubt; see the notes after the results.", "values": {"band_gap_eV": 0.0, "band_gap_with_spin_orbit_eV": 0.0}, "structure": {"cell": {"a": 8.736, "c": 5.01}, "sites": [["Sr", "3f", 0.2487, 0, 0], ["Sr", "3g", 0.5869, 0, 0.5], ["Sn", "2c", "1/3", "2/3", 0], ["Si", "1b", 0, 0, 0.5]], "relaxed_in": "r²SCAN", "starting_structure": "a calculated one from the Alexandria database"}, "ground_state": {"method": "r²SCAN", "program": "dft", "energy_above_hull_meV_per_atom": 38, "band_gap_eV": 0.0, "band_gap_with_spin_orbit_eV": 0.0, "magnetic_order": "none"}, "notes_on_the_results": {"notes": ["The bands touch, cross or nearly do, so any gap is under 0.05 eV.", "The band edges aren't followed once the gap has closed, so how far the bands overlap or have crossed is unknown.", "When HSE06 is made self-consistent with spin–orbit coupling, any gap is still under 0.05 eV.", "The remaining notes are on the crystal's structure and ground state.", "The ground state's bands, in r²SCAN, touch or overlap only slightly, and that functional can close a real gap."]}, "run_times": {"this_property": ["HSE06 single point with band energies (9 atoms, 54 k-points, bands at 2 k-points): 30 s on 16 vCPUs (AMD EPYC).", "HSE06+SOC single point with band energies (9 atoms, 54 k-points, bands at 1 k-point): 99 s on 32 vCPUs (AMD EPYC).", "Together these used 61 vCPU-minutes."]}}